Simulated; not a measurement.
{"formula": "ThPuBr5", "space_group": "P2_1/m", "property": "orbital make-up of the electronic states", "method": {"name": "r²SCAN+rVV10, with Löwdin's projections of the states", "program": "our DFT code", "known_error": "In our tests on 61 crystals, our DFT code and VASP agreed within 0.05 eV on a centre and 1 point on a share nine times in ten, but another choice of orbitals often changes a share by 10 to 60% of itself, and typically moves a centre by 0.1 eV, or by 0.3 for an early metal's d and 0.7 for a metal's p."}, "notes": ["Our DFT code projects the states on free atoms' orbitals, made orthogonal by Löwdin's method, and our own script averages over energy, so counts and shares are approximate.", "A shell's centre is the mean energy of the middle 80% of its filled states, over all its element's atoms, and its marks are the means around their 10% and 90% points. Its count includes its share of the bonds, so a formally empty shell has one too.", "Energies are from the Fermi level, and states are counted down to −12 eV, or −17 for Th 6d, Pu 6d and Br 4p. A shell may have gaps between its marks, so its centre is a mean and needn't be a level. Weight in a distant band can pull a mark far out, and the centre too.", "In reality the 5f states of Pu are much changed by spin–orbit coupling and by correlation, which are left out, so their figures are only a rough guide.", "Densities of states are of both spins, and are converged to about 5%, except beside narrow peaks and in dips. Those at the Fermi level are averaged over about 0.1 eV, so beside a steep edge they take in its tail.", "The rest of the states lies in shells that aren't named, such as most elements' outer s, or in no orbital, as between the atoms. Most metals' empty p shells aren't projected on, so their neighbours' counts and shares take in part of that weight.", "The d shells of Th and Pu are wide enough to take in part of the neighbours' states, so their weight in the filled states and at the Fermi level can be too high.", "The f shell of Th is empty in the free atom, so its count is mixed in from other states, and its weight in the filled states and at the Fermi level depends much on the projection.", "These states are calculated without spin–orbit coupling, which would split Br 4p, Th 5f and Th 6d.", "The remaining notes are on the crystal's structure and ground state.", "A partly filled 5f shell has several states in r²SCAN, and a calculation can end in one that is up to 0.1 eV per atom above the lowest, with another gap and another ranking of the magnetic orders. In our tests, r²SCAN's volumes for metals with moments on plutonium ran from 6% too small to 10% too large.", "The ground state's moments on plutonium are the spins alone, without the orbital moments that spin–orbit coupling brings. The real moments on plutonium, and their order, may be quite different, and in many such metals they vanish.", "DFT can miss strong correlation in the 5f bands of plutonium, so the real states at the Fermi level may be quite different.", "Without a U, r²SCAN+rVV10 can turn an insulating oxide or halide with moments into a metal.", "r²SCAN+rVV10 can give a metal moments that are too large, or that the real one lacks, and can choose the wrong order."], "caution": "The crystal's structure or ground state is in some doubt; see the notes after the results.", "structure": {"cell": {"a": 7.802, "b": 3.928, "c": 13.701, "beta": 88.57}, "sites": [["Th", "2e", 0.057, 0.25, 0.1683], ["Pu", "2e", 0.5719, 0.25, 0.6525], ["Br", "2e", 0.1637, 0.25, 0.9405], ["Br", "2e", 0.2998, 0.25, 0.4952], ["Br", "2e", 0.6812, 0.25, 0.2629], ["Br", "2e", 0.6533, 0.25, 0.8695], ["Br", "2e", 0.9537, 0.25, 0.6676]], "relaxed_in": "r²SCAN+rVV10", "starting_structure": "a calculated one from the Alexandria database"}, "values": {"filled_shells": {"Th 6d": {"electrons_per_atom": 2.1, "centre_eV": -4.45, "lower_mark_eV": -6.7, "upper_mark_eV": -0.5}, "Th 5f": {"electrons_per_atom": 0.6, "centre_eV": -2.89, "lower_mark_eV": -5.8, "upper_mark_eV": -0.2}, "Pu 6d": {"electrons_per_atom": 1.8, "centre_eV": null, "lower_mark_eV": null, "upper_mark_eV": -0.7}, "Pu 5f": {"electrons_per_atom": 5.6, "centre_eV": -1.02, "lower_mark_eV": -2.0, "upper_mark_eV": -0.3}, "Br 4p": {"electrons_per_atom": 5.2, "centre_eV": -5.08, "lower_mark_eV": -6.5, "upper_mark_eV": -3.9}}, "states_at_the_fermi_level_per_eV_per_atom": 0.51, "mean_states_per_eV_per_atom_in_ranges_from_the_fermi_level": {"−1.5 to 0 eV": 0.58, "−0.3 to 0 eV": 0.24, "0 to 0.3 eV": 0.64, "0 to 1.5 eV": 1.37}, "shares_at_the_fermi_level_percent": {"Pu 5f": 72, "Th 5f": 13, "Pu 6d": 5, "Th 6d": 5, "Br 4p": 3, "the rest": 2}, "states_at_the_fermi_level_per_eV_per_atom_of_its_element": {"Th 6d": 0.18, "Th 5f": 0.48, "Pu 6d": 0.19, "Pu 5f": 2.59, "Br 4p": 0.021}}, "ground_state": {"method": "r²SCAN+rVV10", "program": "our DFT code", "energy_above_hull_meV_per_atom": 39, "magnetic_order": "antiferromagnetic"}, "notes_on_the_results": {"notes": ["Part of Pu 6d lies far down, among the s bands, which pull its lower mark down to −14.4 eV, and can pull its centre too, which comes out at −5.18 eV, so neither is given as a value.", "Within 1.5 eV of the Fermi level the density of states, per eV and atom and averaged over about 0.1 eV, is highest (2.78) at +1.15 eV. Within 1.5 eV of the Fermi level it is lowest (0.14) at −0.20 eV.", "The remaining notes are on the crystal's structure and ground state.", "The crystal's relaxation moved far from the starting structure.", "The crystal's strongest bonds, judged by their lengths, formed layers before its relaxation, and now form a three-dimensional network."]}, "run_times": {"this_property": ["Our DFT code, r²SCAN+rVV10 single point with density of states (28 atoms, 135 k-points, 459-point k-mesh for the density of states, spin-polarised): 18 min on 16 vCPUs (Intel Xeon)."]}}